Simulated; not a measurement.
{"formula": "InGa2I3", "space_group": "I4/mmm", "property": "spin–orbit splittings at the band edges", "method": {"name": "r²SCAN with spin–orbit coupling", "program": "dft", "known_error": "In our tests on 11 semiconductors with no atom heavier than tellurium, r²SCAN's split-off energies were typically 5% under the measured ones (in Carrier and Wei, arXiv:cond-mat/0403409), while its gaps are usually too narrow, and its spin splittings have had only one test against measurement (Sakano et al., arXiv:1205.3005)."}, "notes": ["The bands, and so the gap, were made self-consistent with spin–orbit coupling, with no atom moved.", "The crystal has an inversion, which with time reversal keeps every level twofold, so no band's spins are split.", "Coordinates of k are in the reciprocal axes of the conventional cell.", "The remaining notes are on the crystal's structure and ground state.", "The gap of a halide in r²SCAN+rVV10 is typically 25 to 35% too narrow, by our tests."], "values": {"r²SCAN_gap_without_the_coupling_eV": 1.16, "r²SCAN_gap_with_the_coupling_eV": 1.12, "valence_top_at": "zone-boundary point k = (0.5, 0, 0.5)", "conduction_bottom_at": "zone-boundary point k = (0.5, 0, 0.5)", "valence_spin_splitting_meV": 0, "valence_spin_splitting_coefficient_α_eV_Å": 0, "conduction_spin_splitting_meV": 0, "conduction_spin_splitting_coefficient_α_eV_Å": 0}, "structure": {"cell": {"a": 4.7, "c": 19.891}, "sites": [["In", "2a", 0, 0, 0], ["Ga", "4e", 0, 0, 0.3316], ["I", "2b", 0, 0, 0.5], ["I", "4e", 0, 0, 0.1724]], "relaxed_in": "r²SCAN+rVV10", "starting_structure": "a calculated one from the Alexandria database"}, "ground_state": {"method": "r²SCAN+rVV10", "program": "dft", "energy_above_hull_meV_per_atom": 127, "magnetic_order": "none"}, "notes_on_the_results": {"notes": ["Without the coupling, neither edge is a threefold level that lies clear of the other bands, so no split-off energy is given."]}, "run_times": {"this_property": ["r²SCAN single point, 2 runs (6 atoms): 4 s (75 k-points) and 15 s (243 k-points) on 4 vCPUs.", "r²SCAN single point with band energies, 2 runs (6 atoms, 75 k-points): 5 s (bands at 18 k-points) and 18 s (bands at 50 k-points) on 4 vCPUs.", "r²SCAN+SOC single point with band energies (6 atoms, 75 k-points, with a search for the band edges over many further k-points): 8 s on 16 vCPUs (Intel Xeon).", "Together these used 4.9 vCPU-minutes."]}}